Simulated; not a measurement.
{"formula": "K2Pb(SO4)2", "space_group": "R-3m", "property": "point defect", "of": {"defect": "V on Pb's site"}, "method": {"name": "DD-RSH-CAM supercell at one k-point, with the atoms held where r²SCAN left them after a search in PBEsol, and corrected for its size", "program": "Our DFT code for the hybrid's energies, with VASP 6.6.1 for the search and the defect's orbitals, our DFT code for the band gap and the permittivities, and pydefect 0.10.1 for the correction", "known_error": "Only four levels of V to Ni in semiconductors were checked, which were 0.5 eV from measured ones on average and up to 1.2. Those checks against measurement, and any on this hybrid's levels in the notes, took its energies from VASP, and weren't repeated with our DFT code's, which are used here."}, "notes": ["Charges from +3 to −1 were calculated, in a supercell of 78 atoms whose images lie 10.9 Å apart. There, at one mean-value k-point, away from Γ, VASP relaxed 27 defect structures with PBEsol, and then, with r²SCAN, the best at each charge that the defect held. A relaxation stops, often at its first step in the second functional, once it is predicted to gain under 4 meV more in the first or 8 meV in the second, and that gain is counted. One that runs out of steps may have up to 50 meV left. The size correction (after Kumagai and Oba) uses a static permittivity of 8 to 45 by axis.", "Where V has a partly filled d or f shell, its levels are less sure, since its structures and spins come from semilocal functionals, and a hybrid too can misplace such a shell.", "Only the nearest neighbours are listed, so longer bonds may be left out.", "The remaining notes are on the crystal's structure and ground state.", "The gap in r²SCAN is typically 20 to 30% too narrow, by our tests.", "With spin–orbit coupling a gap in r²SCAN is usually too narrow, so it needn't be nearer the real one than the gap without."], "caution": "Some of these results are doubtful; see the notes after them.", "structure": {"cell": {"a": 5.495, "c": 20.831}, "sites": [["K", "6c", 0, 0, 0.2019], ["Pb", "3a", 0, 0, 0], ["S", "6c", 0, 0, 0.4022], ["O", "6c", 0, 0, 0.3315], ["O", "18h", 0.1471, 0.8529, 0.5734]], "relaxed_in": "r²SCAN", "starting_structure": "a measured one from the Crystallography Open Database"}, "values": {"host_band_gap_eV": 8.11, "stable_charges": [2, 1, 0, -1], "transition_levels": [{"charges": "+2/+1", "above_valence_band_eV": 0.99, "below_conduction_band_eV": 7.12}, {"charges": "+1/0", "above_valence_band_eV": 3.72, "below_conduction_band_eV": 4.39}, {"charges": "0/-1", "above_valence_band_eV": 7.07, "below_conduction_band_eV": 1.04}]}, "ground_state": {"method": "r²SCAN", "program": "our DFT code", "energy_above_hull_meV_per_atom": 0, "magnetic_order": "none"}, "notes_on_the_results": {"notes": ["VASP then ran DD-RSH-CAM on five of the defect's structures and on the perfect cell, with the atoms held. Those are the states that were stable in r²SCAN or might become so, with any other spin that lay lowest in PBEsol but that neither of the two could hold, and the hybrid hasn't tested any other charge. The valence-band top is the perfect cell's highest level, moved by r²SCAN's step from its k-point to the true top, and the gap of 8.1 eV is DD-RSH-CAM's by our DFT code. These values leave out spin–orbit coupling, which narrows the ground state's gap by 0.72 eV. DD-RSH-CAM's share of exact exchange falls from 100% at short range to 35% at long range, which is the inverse of the crystal's electronic permittivity, and is half way between at 0.3 Å. Our DFT code then ran each of VASP's DD-RSH-CAM supercells again, with its own PAW files, starting from VASP's spins, and sought no other spin. The hybrid's energies and forces, the potentials for its size corrections and the perfect cell's levels are all our DFT code's. VASP's runs give only the shapes and heights of the defect's orbitals, which decide whether a state counts, and the atoms' shares of the spin.", "As the Fermi level rises through the gap, the defect's charge goes from +2 to +1, then 0, then −1. (+2/+1) lies 0.99 eV above the valence-band top and 7.12 eV below the conduction-band bottom. (+1/0) lies 3.72 eV above the valence-band top and 4.39 eV below the conduction-band bottom. (0/−1) lies 7.07 eV above the valence-band top and 1.04 eV below the conduction-band bottom.", "Counting from the valence-band top, the study from r²SCAN's energies, in HSE06's gap of 6.1 eV, has (+3/+2) at 0.44 eV; (+2/+1) at 1.24 eV; (+1/0) at 2.70 eV. That puts (+3/+2) 5.62 eV, (+2/+1) 4.82 eV and (+1/0) 3.37 eV below HSE06's conduction-band bottom. That study's figures are by VASP.", "At a charge of +2, with one unpaired electron and 88% of the atoms' spin on one V, it has 6 O at 1.96 to 2.01 Å, where Pb had 12 O at 2.63 to 3.17 Å (of which 6 O are now 3.46 to 3.51 Å away), and 6 O atoms have moved 0.7 to 0.8 Å towards the defect's site. At a charge of +1, with two unpaired electrons and 98% of the atoms' spin on one V, it has 6 O at 2.04 to 2.16 Å, where Pb had 12 O at 2.63 to 3.17 Å (of which 6 O are now 3.45 to 3.48 Å away). At a charge of 0, with three unpaired electrons and 99% of the atoms' spin on one V, it has 6 O at 2.22 to 2.25 Å, where Pb had 12 O at 2.63 to 3.17 Å (of which 6 O are now 3.43 to 3.46 Å away). At a charge of −1, with four unpaired electrons and 84% of the atoms' spin on one V, it has 6 O at 2.23 Å, where Pb had 12 O at 2.63 to 3.17 Å (of which 6 O are now 3.41 to 3.46 Å away).", "At a charge of +2, DD-RSH-CAM leaves a force of 0.7 eV/Å, net of any in the perfect cell, on an atom, so that state might gain up to some tenths of an eV by relaxing.", "The study in r²SCAN doesn't count a charge of −1, since a carrier is too loosely held there. By that study one electron traps itself in the perfect crystal, and gains 0.91 eV. So the last electron may belong or pass to the host, and that charge may not be stable. In our tests on nine oxides of Zn, Cd or main-group metals, DD-RSH-CAM's gap was always wider than the measured one, by 0.7 eV on average. So this gap may be too wide, and levels may lie nearer one edge or both than is given.", "The remaining notes are on the crystal's structure and ground state.", "Learned potentials relaxed some other structures of this formula and put them higher, and DFT didn't calculate them, so one may still be lower."]}, "run_times": {"this_property": ["Our DFT code, r²SCAN DFPT permittivity and Born charges with their ground state (13 atoms, 108 k-points, further k-points of its own for the field's response): 16 s on 16 vCPUs (AMD EPYC).", "Our DFT code, RPA@r²SCAN dielectric matrix at one q-point with its ground state (13 atoms, 4 k-points, 757 empty bands, 150 eV screening cutoff): 12 s on 16 vCPUs (AMD EPYC).", "Our DFT code, DD-RSH-CAM single point (13 atoms, 36 k-points): 28 s on 16 vCPUs (AMD EPYC).", "Our DFT code, DD-RSH-CAM's screened stand-in single point with band energies (13 atoms, 36 k-points, bands at 3 k-points): 38 s on 16 vCPUs (AMD EPYC).", "Our DFT code, r²SCAN single point, 2 runs (13 atoms): 7 s (108 k-points) and 9 s (245 k-points) on 4 vCPUs (AMD EPYC).", "Our DFT code, HSE06 single point with band energies (13 atoms, 36 k-points, bands at 3 k-points): 33 s on 16 vCPUs (AMD EPYC).", "Our DFT code, r²SCAN single point with band energies (13 atoms, 108 k-points, bands at 4 k-points): 6 s on 4 vCPUs (AMD EPYC).", "Our DFT code, r²SCAN DFPT Γ-point phonons, permittivity and Born charges with their ground state (13 atoms, 108 k-points, further k-points of its own for the field's response): 24 s on 16 vCPUs (AMD EPYC).", "pydefect, finite-size charge corrections, 35 runs: 2 to 4 s each on 4 vCPUs, summing to 1.8 min.", "Our DFT code, DD-RSH-CAM single point of a supercell, 6 runs (78 atoms, 1 k-point): from 3.7 min to 34 min (spin-polarised) on 4 vCPUs (Intel Xeon), summing to 99 min.", "Its runs, timed or not, include those on the perfect crystal, and the semilocal search for the defect's structures."]}}